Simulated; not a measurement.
{"step": "Ru(cymene)(tmm)* + O* → Ru(CH2C(CH)CH2)(cymene)* + OH*", "covered_by": "O*, 8 in the cell, or 5.0 a nm²", "abbreviations": {"tmm": "trimethylenemethane, C4H6", "cymene": "p-cymene, C10H14"}, "face": "Ru(0001)", "about": "Part of a network of reactions for the thermal atomic layer deposition of Ru on itself. The slab was cut from the crystal at rev-vdW-DF2's lattice (a = 2.711, c = 4.276 Å), and is 6.4 Å thick, with its lowest 50% of atoms held. In rev-vdW-DF2's tests of this slab with Cl, CO and an adatom, a finer k-mesh than the energies' moved an energy of adsorption by up to 0.01 eV (0.5%), a wider cell (where the site was the same) by 0.01 eV (0.6%), and more held layers by 0.07 eV (3.3%), where the percentages are of those energies' mean size.", "method": "Plane-wave PAW DFT in our DFT code. rev-vdW-DF2 made the structures and vibrations, from starts that learned potentials proposed, and r²SCAN+rVV10, optB88-vdW and RPBE are single points on those structures. optB88-vdW is close kin to rev-vdW-DF2, so their agreement shows little. RPBE has no dispersion, so it binds large fragments too weakly, to the slab and to each other. A star marks what is adsorbed. Energies are electronic, with no zero-point energy unless they say so. PET-MAD ran with D3 dispersion. The slab is Ru100, with its lowest 50 atoms held, in a cell of 1.59 nm² by 27.5 Å, with a dipole correction. Its k-mesh is 2×2 shifted for structures and 3×3 shifted for energies, which are extrapolated from a Gaussian smearing of 0.2 eV. Each energy had a search for lower electronic states. rev-vdW-DF2's also tested for a magnet, and the other methods have spin only where it found one. In a bond or a structure the slab's atoms are marked (s) and the layer's (l), and z is from the slab's highest atom under the layer alone. Atoms count as bonded within 1.22 times the sum of their covalent radii plus 0.1 Å, and hollows of different stacking aren't told apart. Wavenumbers are with the slab held still, so by the reduced mass the stretch of a bond to one of its atoms is too low, by up to about half where that atom is much the lighter. The layer is held still too, so the stretch of a heavy atom's bond to one of its light atoms can be several times too low. The layer's copies are spectators, and whatever the equation names is added to them. Every structure has that same count, which stay whole on the slab but are arranged anew, and its energy is taken against the layer alone, as its own search arranged it, which needn't be the lowest way. What is added can squeeze the spectators into the rest of a small cell, which can cost more than on a wide face at this coverage. Only a metal atom that is added, bare or in a complex, may bond to spectators, and not if one of its ligands is their like. Any other bond to one counts as another species, and so as another step. Whether such a layer would form, or last at a process's temperature, isn't tested here. Each reactant and product is at its lowest found, in a cell of its own with the whole layer. But Ru(cymene)(tmm)* was sought by landing the free molecule, so a lower form may lie behind a barrier. A path may pass through such a form, and the values still count from the given one.", "the_layer_alone_in_rev-vdW-DF2": {"copies_by_their_bonds": {"O to 3 Ru": 8}}, "search": "The learned potential PET-MAD began 18 scans and 40 guesses with the bonds half made, tried tops in 64 further arrangements of the spectators, and refined the lowest. DFT tried 3 of its lowest paths, and a lower one may exist. Moves between sites, of the spectators too, are taken to be faster than the step.", "known_errors": ["Against 15 barriers of small molecules on Ru, Rh, Ir and NiAl, derived from measurements (three are those of functionals that match molecular beams, one of them RPBE), the mean absolute error was 0.41 eV (46% of the mean size) in rev-vdW-DF2, 0.50 (55%) in r²SCAN+rVV10, 0.35 (39%) in optB88-vdW and 0.16 (18%) in RPBE. On average rev-vdW-DF2 put the 7 from the gas 0.56 eV (77%) too low, the 5 splittings on the surface 0.29 eV (31%) too low and the 3 recombinations 0.28 eV (22%) too high. In rev-vdW-DF2, 29 differences between them of over 0.2 eV (0.87 on average) were 58% off, and 86% had the right sign. So rev-vdW-DF2 missed our pass mark (0.2 eV and 25%, with differences under 50% off and 85% right in sign). RPBE met it. Trends between faces are barely tested. No measured case had a halogen, a precursor or a large ligand, or was on Mo or a silicide.", "In all 26 whole reactions that were checked against tabulated enthalpies (of metal halides, carbonyls and RuO₄), all four methods put the way from the gaseous precursor to the film too far uphill, by a mean 1.6 to 1.9 eV a molecule (47% to 57% of the mean size). Their spread doesn't show this error, and how it's shared among the steps is unknown.", "That check is of clean faces. Among spectators only two values were checked, water's binding among O on Ru and CO's barrier to burning among O on Rh (with 0.44 of a layer, against the measured 0.5), and the mean absolute error was 0.18 eV (20% of the mean size) in rev-vdW-DF2, 0.33 (37%) in r²SCAN+rVV10, 0.18 (21%) in optB88-vdW and 0.27 (30%) in RPBE. These are too few for a pass.", "A lower arrangement may exist. A fragment that is no step's reactant has seldom had such a start.", "Of 161 random states and tops on covered faces, a search twice as long from another seed found one lower by over 0.1 eV for 29 (18%), by 1.12 eV at most, and only a higher one for 25. It found one for 1 of the 2 that had none.", "In 14 random cases with no spin in the narrower cells, VASP's r²SCAN+rVV10 gave the saddles' heights over their two ends within 0.008 eV of this program's on average (1.0% of their mean size), and 0.04 eV at worst."], "outcome": "The top is a saddle that was converged on DFT's forces, with a negative curvature along its mode. DFT relaxations from its two sides gave the structures before and after it. Those could stop at 0.05 eV/Å, so either may be a shelf and no true minimum.", "top_above_the_reactants_eV": {"covered": {"rev-vdW-DF2": 0.9, "r²SCAN+rVV10": 0.94, "optB88-vdW": 0.96, "RPBE": 0.2, "range": "0.76 eV, 101% of their mean size (0.06 eV without RPBE)"}, "clean": {"rev-vdW-DF2": 1.25, "r²SCAN+rVV10": 1.41, "optB88-vdW": 1.22, "RPBE": 0.49}}, "rise_of_the_top_from_the_clean_face_eV": {"rev-vdW-DF2": 0.46, "r²SCAN+rVV10": 0.5, "optB88-vdW": 0.42, "RPBE": 0.6, "range": "0.18 eV, 36% of their mean size (0.08 eV without RPBE)", "signs": "agree"}, "rates": {"about": "By transition-state theory, at kT/h over the highest in free energy of the top and the two sides, with no tunnelling, diffusion or count of equivalent paths. Where two fragments meet, a constant is per site, and is to be multiplied by both coverages. The adsorbate's atoms vibrate harmonically on a rigid slab, with imaginary modes and those under 50 cm⁻¹ raised to that, which understates the entropy of what is loosely bound. They leave out the layer's own vibrations and the entropy of its arrangements. The products apart have no energy here, so no rise to them is counted.", "°C": [200, 300, 400], "forward": {"rev-vdW-DF2_zero_point_change_to_the_top_eV": -0.18, "rev-vdW-DF2_prefactor_over_the_top_at_300_°C_per_s": "2.3e+13", "log10_rate_constant_per_s": {"rev-vdW-DF2": [5.6, 7.1, 8.1], "r²SCAN+rVV10": [5.2, 6.7, 7.7], "optB88-vdW": [4.9, 6.5, 7.6], "RPBE": [13.0, 13.1, 13.1], "range": [8.1, 6.6, 5.5], "range_without_RPBE": [0.7, 0.6, 0.5]}}}, "in_rev-vdW-DF2": {"apart": {"Ru(cymene)(tmm)*": "Ru to 2 Ru; C to 2 Ru; H to 1 Ru", "O*": "O to 3 Ru"}, "along_the_path": {"before": {"eV_against_the_top_on_the_structures_mesh": -0.89, "parting_C6–H7_Å": 1.12, "forming_H7–O36_Å": 3.29, "bonded": "C to 1 Ru (×2); O to 3 Ru"}, "top": {"eV_against_the_top_on_the_structures_mesh": 0.0, "parting_C6–H7_Å": 1.56, "forming_H7–O36_Å": 1.28, "bonded": "C to 1 Ru (×2); H to 1 Ru; O to 3 Ru"}, "after": {"eV_against_the_top_on_the_structures_mesh": -0.59, "parting_C6–H7_Å": 2.69, "forming_H7–O36_Å": 1.0, "bonded": "C to 1 Ru (×2); C to 3 Ru; O to 3 Ru"}}, "at_the_top": {"bonds_to_the_slab_Å": {"C6–Ru(s)": [2.14], "C9–Ru(s)": [2.44], "H10–Ru(s)": [1.97], "O36–Ru(s)": [2.06, 2.07, 2.08]}, "own_bonds_Å": {"Ru1–C2": 2.21, "Ru1–C5": 2.05, "C2–C5": 1.43, "Ru1–C6": 2.3, "C5–C6": 1.47, "Ru1–C9": 2.21, "C5–C9": 1.45, "Ru1–C16": 2.22, "C12–C16": 1.5, "Ru1–C17": 2.2, "C16–C17": 1.43, "Ru1–C19": 2.25, "C17–C19": 1.42, "Ru1–C21": 2.27, "C19–C21": 1.42, "C21–C22": 1.52, "C22–C24": 1.54, "C22–C28": 1.53, "Ru1–C32": 2.26, "C21–C32": 1.43, "Ru1–C34": 2.21, "C16–C34": 1.43, "C32–C34": 1.42}, "bader_charge_e": -0.5, "bader_charges_e": {"Ru1": 0.69, "C2": -0.12, "C5": -0.11, "C6": -0.41, "C9": -0.26, "C12": 0.04, "C16": -0.07, "C17": -0.07, "C19": -0.09, "C21": -0.06, "C22": 0.08, "C24": 0.03, "C28": 0.01, "C32": -0.09, "C34": -0.08, "O36": -0.96}, "work_function_eV": {"the_layer_alone": 5.69, "with_it": 3.86}, "wavenumbers_cm-1": "1380i 32 32 44 55 68 68 98 111 143 160 178 185 210 221 234 238 256 297 313 335 343 351 365 369 370 411 416 423 438 452 482 513 542 581 621 666 677 689 741 745 791 823 830 862 867 875 881 890 907 918 924 942 945 970 977 986 989 1022 1038 1077 1081 1098 1129 1146 1158 1188 1203 1258 1266 1288 1295 1312 1346 1364 1370 1371 1372 1374 1425 1433 1437 1438 1442 1448 1452 1459 1469 1514 2560 2922 2928 2936 2939 2977 2985 2999 3003 3010 3016 3028 3032 3081 3083 3090 3099 3119 3122", "to_the_nearest_spectators_Å": ["H29–O(l) 2.60", "O36–O(l) 2.76", "H8–O(l) 2.86"], "structure_Å": "Ru1 0.00 0.00 3.78; C2 1.56 -1.56 3.64; H3 2.58 -1.22 3.84; H4 1.27 -2.51 4.11; C5 0.94 -1.19 2.41; C6 1.28 0.14 1.88; H7 0.04 1.06 2.01; H8 2.22 0.54 2.29; C9 -0.45 -1.58 2.30; H10 -1.21 -0.96 1.73; H11 -0.80 -2.51 2.72; C12 -1.59 -1.75 6.18; H13 -2.21 -1.61 7.08; H14 -2.18 -2.32 5.45; H15 -0.71 -2.35 6.46; C16 -1.17 -0.42 5.61; C17 0.06 0.20 5.97; H18 0.75 -0.34 6.63; C19 0.47 1.45 5.44; H20 1.44 1.86 5.71; C21 -0.36 2.12 4.49; C22 0.02 3.46 3.88; H23 -0.52 3.54 2.93; C24 -0.49 4.58 4.79; H25 0.03 4.57 5.77; H26 -1.57 4.50 4.98; H27 -0.30 5.56 4.32; C28 1.51 3.61 3.58; H29 1.69 4.58 3.09; H30 2.13 3.60 4.50; H31 1.88 2.82 2.91; C32 -1.62 1.54 4.15; H33 -2.25 2.00 3.39; C34 -2.00 0.28 4.68; H35 -2.92 -0.19 4.32; O36 -0.72 1.73 1.22; Ru(s) 0.67 0.86 -0.04; Ru(s) -0.75 -1.47 -0.12; Ru(s) -2.16 0.88 -0.01; Ru(s) -0.73 3.35 -0.06; O(l) 1.92 6.29 1.14; O(l) -3.47 1.77 1.23; O(l) 4.56 1.75 1.16"}}, "notes": ["Some of the clean face's values are from a cell of another width."], "run_times": ["a search for a fragment's layers with the learned potential PET-MAD (137 atoms): 3,325 s on 16 vCPUs (AMD EPYC).", "anneals by molecular dynamics, and relaxations with a learned potential, and not DFT (108 atoms): 91 s on one shared H100.", "relaxations with a learned potential, and not DFT (108 atoms): 1 s on one shared H100.", "rev-vdW-DF2 relaxation of a slab in our DFT code, 4 runs (108 atoms): 76 to 169 s each on 16 vCPUs (AMD EPYC).", "rev-vdW-DF2 single point on a slab in our DFT code, with a search for lower electronic states, 4 runs (108 to 144 atoms): 48 to 1,171 s each on 16 vCPUs (AMD EPYC).", "a search for a fragment's poses with the learned potential PET-MAD (135 atoms): 1,266 s on 16 vCPUs (AMD EPYC).", "a search for a step's saddles with the learned potential PET-MAD, 2 runs (136 to 144 atoms): 2,906 to 3,720 s each on 16 vCPUs (AMD EPYC).", "a search for a fragment's poses among spectators with the learned potential PET-MAD (143 atoms): 604 s on 16 vCPUs (AMD EPYC).", "rev-vdW-DF2 search for a saddle and its ends in our DFT code, with the learned potential PET-MAD choosing the steps (144 atoms): 3,045 s on 16 vCPUs (AMD EPYC).", "r²SCAN+rVV10 single point on a slab in our DFT code, with a search for lower electronic states, 2 runs (108 to 144 atoms): 284 to 697 s each on 16 vCPUs (AMD EPYC, Intel Xeon).", "optB88-vdW single point on a slab in our DFT code, with a search for lower electronic states, 2 runs (108 to 144 atoms): 93 to 184 s each on 16 vCPUs (AMD EPYC).", "RPBE single point on a slab in our DFT code, with a search for lower electronic states, 2 runs (108 to 144 atoms): 75 to 146 s each on 16 vCPUs (AMD EPYC).", "rev-vdW-DF2 force constants of an adsorbate by finite differences in our DFT code, 6 runs (144 atoms): 1,313 to 1,719 s each on 16 vCPUs (AMD EPYC)."]}